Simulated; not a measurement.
{"material": "amorphous Ta₂O₅", "defect": "Ti in place of Ta", "method": "These results are calculated by density functional theory, in the hybrid HSE06 unless a key names another functional. The film is modelled by 6 periodic cells, with no surface, which were chosen from 8 for a low energy and a wide gap. First the learned potential PET-MAD-S 1.6 quenched them from the melt at about 70 K/ps, with springs to keep hot anions from pairing. r²SCAN then aged each by keeping whichever of over 100 local disturbances lowered it, and r²SCAN+rVV10 relaxed it to zero stress. Plain r²SCAN then relaxed its atoms once more. Each site is a random Ta atom of a cell. The film only relaxes about the defect, and isn't melted or annealed with it, so an impurity that was there during growth may be bonded otherwise. Our plane-wave PAW DFT code relaxed each charge at fixed volume and spin, first in r²SCAN (500 eV) from distorted starts and from the neighbouring charges' structures, and then in HSE06 (450 eV) from the best of those, at Γ. Spin–orbit coupling and zero-point motion are left out. Charged cells have Kumagai and Oba's correction, and vertical levels that of Gake et al., both in our own code, with the film's dielectric constants from perturbation theory in r²SCAN, at Γ in one to three of its cells.", "known_error": "In our tests, mostly on vacancies, H and main-group guests in oxides and nitrides, a site's thermodynamic level in HSE06 moved by 0.05 eV in VASP at the same structures (root mean square), by 0.2 in a cell four times as large, and by 0.2 with 60% more starts, which moved a mean of six sites by 0.1. Most hardly moved, and a few by 1 eV or more. Those starts moved HSE06's vertical levels by 0.4 eV, and formation energies in both HSE06 and r²SCAN by 0.2, apart from two sites in Si₃N₄. Where we compared them, HSE06's gaps of such cells lay from about 1.5 eV under measured ones (SiO₂ and AlN) to about 1 over (Nb₂O₅), so whether a level near an edge is in a real film's gap isn't settled.", "check_against_measurements": "In HSE06, eleven vertical levels in amorphous oxides were 0.9 eV from measured absorption, photoemission and detrapping energies (root mean square), which misses our bar of 0.6, though an absorption also has the attraction that these leave out. The error in a change was 1.2 eV, against 2.1 for predicting none. HSE06's thermodynamic levels in two silicate glasses failed against redox potentials in melts: under 80% of pairs were in order, and changes were worse than predicting none. A melt compensates each charge and these cells don't, and the errors follow the defect's charge, by about 1 eV for each unit.", "definitions": "A level is the Fermi level at which two relaxed charges are equal in energy, whatever barrier lies between them. A vertical level keeps the atoms of its first charge, and has no attraction between electron and hole. Each method's edges are its own highest filled and lowest empty levels of the same cell with nothing added. They can be tail states, and they and the film's own traps can lie on the miscoordinated atoms that a fast quench leaves. U is the level at which a charge gains an electron less that at which it loses one. It is given only at sites where every carrier is on or beside the defect, and the spin on the Ti changes in both steps with no bond between anions made or broken, so its mean needn't be the difference of the mean levels. A carrier counts as spread if under about half of it lies in a sphere of 15 atoms' volume. So small a cell can't hold a shallow, hydrogen-like state. A state with no unpaired electron is spin-restricted. Each method has its own state of each charge, which is the lowest that it found, except that one with a spread carrier has to be 0.7 eV lower to count, and one with a carrier trapped elsewhere 0.5 eV. Charges that weren't tried can be lower, as the film itself can trap further carriers. A bond is any contact within 0.45 Å of the covalent radii's sum that no third atom bridges at over 80°. Formation energies have the Fermi level at the method's own valence edge, and exchange atoms with ω-Ti and bcc Ta. They leave out what the glass itself gained, where undoing the defect shows a gain. If the Ti held all the change, its formal valence would be the charge plus 5. An atom's spin or share is that in its Voronoi cell.", "charges_tried": ["0", "−1", "−2", "−3"], "site": "2 of 6", "place_angstrom": [3.45, 6.04, 8.92], "bonds_of_the_Ta_that_was_there_in_r2scan": "O at 1.82, O at 1.92, O at 1.95, O at 1.95, O at 1.98 Å", "the_host_cells_atoms_by_number_of_bonds_in_r2scan": {"O": {"2": 39, "3": 36}, "Ta": {"5": 3, "6": 19, "7": 7, "8": 1}}, "structure_before_relaxing_made_from_the_r2scan_host": {"lattice_angstrom": [[10.972, 0.326, 0.178], [0.326, 10.692, 0.306], [0.178, 0.302, 11.403]], "positions_angstrom": {"O1": [9.12, 1.11, 5.41], "O2": [6.64, 9.66, 9.04], "O3": [6.94, 6.23, 7.43], "O4": [2.41, 11.3, 6.2], "O5": [-0.69, 6.85, 5.86], "O6": [0.71, 10.57, 8.87], "O7": [4.7, 2.61, 10.35], "O8": [5.0, 7.22, 8.99], "O9": [5.05, 10.96, 4.93], "O10": [4.13, 5.21, 5.41], "O11": [1.78, 2.2, 9.85], "O12": [7.24, 2.14, 0.61], "O13": [6.12, 8.64, 3.87], "O14": [2.3, 6.56, 7.61], "O15": [3.1, 6.68, 10.69], "O16": [1.21, -0.17, 0.06], "O17": [9.2, 5.9, 4.28], "O18": [11.85, 8.94, 10.78], "O19": [10.72, 2.73, 11.84], "O20": [6.11, 3.66, 3.48], "O21": [3.36, 7.73, 4.37], "O22": [10.75, 1.38, 3.61], "O23": [0.74, 7.41, 3.54], "O24": [1.09, 4.45, 0.43], "O25": [10.9, 8.22, 8.24], "O26": [6.83, 5.93, 4.72], "O27": [7.34, 10.65, 6.46], "O28": [9.76, 2.86, 9.66], "O29": [2.49, 4.42, 9.53], "O30": [5.36, 8.13, 11.57], "O31": [5.08, 6.54, 2.51], "O32": [4.83, 9.87, 7.11], "O33": [9.37, 0.71, 1.64], "O34": [8.5, 4.32, 6.14], "O35": [7.92, 8.31, 6.05], "O36": [9.06, 9.84, 4.25], "O37": [0.17, 4.16, 8.31], "O38": [1.68, 2.04, 1.8], "O39": [10.62, 2.53, 6.91], "O40": [9.73, 5.13, 11.0], "O41": [7.64, 4.14, 8.94], "O42": [5.32, 7.67, 6.09], "O43": [-1.21, 10.54, 10.7], "O44": [2.3, 7.06, 1.43], "O45": [9.37, 5.84, 7.84], "O46": [1.03, 5.11, 5.94], "O47": [9.27, 8.24, 10.52], "O48": [0.05, 4.51, 2.79], "O49": [8.17, 2.11, 7.61], "O50": [3.13, 0.96, 8.37], "O51": [4.05, 9.06, 2.14], "O52": [7.53, 6.54, 10.31], "O53": [1.52, 9.93, 2.88], "O54": [2.13, 5.14, 3.78], "O55": [3.35, 3.11, 3.4], "O56": [2.87, 3.1, 7.06], "O57": [10.34, 6.9, 1.13], "O58": [4.72, 1.64, 1.7], "O59": [1.23, 2.74, 4.7], "O60": [5.44, 5.37, 10.97], "O61": [3.26, 9.29, 9.56], "O62": [6.61, 10.23, 1.36], "O63": [3.38, 4.55, 1.39], "O64": [5.05, 10.72, 10.9], "O65": [4.38, 2.5, 5.35], "O66": [4.72, 4.62, 8.47], "O67": [7.19, 1.25, 9.94], "O68": [7.52, 7.62, 1.45], "O69": [7.94, 5.13, 1.75], "O70": [11.21, 10.17, 6.13], "O71": [0.66, 6.06, 9.71], "O72": [6.82, 1.14, 3.43], "O73": [8.72, 3.01, 3.49], "O74": [9.09, 10.19, 8.16], "O75": [5.35, 1.66, 7.69], "Ta76": [2.46, 8.34, 2.86], "Ta77": [4.45, 6.31, 12.17], "Ta78": [7.82, 4.61, 3.48], "Ta79": [5.12, 9.08, 9.89], "Ta80": [0.24, 5.82, 4.24], "Ta81": [0.33, 6.09, 7.58], "Ta82": [2.77, 3.79, 5.21], "Ta83": [5.98, 8.61, 1.94], "Ta84": [0.95, 6.64, -0.04], "Ta85": [8.39, 6.34, 6.15], "Ta86": [1.78, 3.88, 2.24], "Ta87": [0.42, 0.71, 1.55], "Ta88": [5.6, 1.16, 0.05], "Ta89": [11.29, 4.23, 10.46], "Ta90": [8.83, 1.56, -0.27], "Ta91": [9.37, 9.85, 6.15], "Ta92": [8.78, 6.74, 11.74], "Ta93": [8.68, 1.03, 3.46], "Ta94": [0.26, 1.14, 5.36], "Ta95": [10.26, 9.46, 9.58], "Ta96": [5.11, 2.06, 3.51], "Ta97": [3.45, 2.87, 8.94], "Ta98": [7.32, 11.47, 8.37], "Ta99": [6.5, 5.53, 9.11], "Ta100": [6.09, 9.38, 5.7], "Ta101": [3.84, 0.93, 6.44], "Ta102": [4.97, 6.63, 4.59], "Ta103": [2.15, 10.82, 9.91], "Ta104": [9.28, 3.69, 7.79], "Ti105": [3.45, 6.04, 8.92]}}, "gap_in_hse06_ev": 4.84, "gap_in_r2scan_ev": 3.73, "levels": [{"charges": "0/−1", "above_valence_edge_in_hse06_ev": 0.87, "below_conduction_edge_in_hse06_ev": 3.97, "above_valence_edge_in_r2scan_ev": 0.23, "notes_on_hse06": ["Here a carrier lies mainly on the film's atoms beyond the defect's first neighbours at charge 0, in a trap that the film has anyway or that the defect made."]}, {"charges": "−1/−2", "above_valence_edge_in_hse06_ev": 4.04, "below_conduction_edge_in_hse06_ev": 0.8, "above_valence_edge_in_r2scan_ev": 3.47}, {"charges": "−2/−3", "above_valence_edge_in_hse06_ev": 5.06, "below_conduction_edge_in_hse06_ev": -0.22, "above_valence_edge_in_r2scan_ev": 4.05, "notes_on_hse06": ["Here it lies above the conduction edge, so charge −3 is at best metastable."]}], "vertical_levels": [{"from_charge": "−1", "to_charge": "−2", "above_valence_edge_in_hse06_ev": 5.13, "below_conduction_edge_in_hse06_ev": -0.29, "notes_on_hse06": ["Here it lies within the conduction band."]}, {"from_charge": "−2", "to_charge": "−1", "above_valence_edge_in_hse06_ev": 2.87, "below_conduction_edge_in_hse06_ev": 1.97}, {"from_charge": "−3", "to_charge": "−2", "above_valence_edge_in_hse06_ev": 3.81, "below_conduction_edge_in_hse06_ev": 1.04}], "u_by_charge_in_hse06_ev": {"−2": 1.02}, "states_in_hse06": [{"charge": "0", "unpaired_electrons": 1, "carriers": "some trapped elsewhere in the film", "lowest_of_the_charges_tried_at_fermi_levels": "below 0.87 eV", "formation_energy_in_r2scan_ev": 1.26, "bonds_of_the_added_Ti": "O at 1.76, O at 1.88, O at 1.91, O at 1.94, O at 1.96 Å", "atoms_with_most_spin": [{"atom": "O59", "spin": 0.77, "from_the_added_atom_angstrom": 5.7, "bonds": "Ta at 2.07, Ta at 2.11 Å"}, {"atom": "O55", "spin": 0.13, "from_the_added_atom_angstrom": 6.2, "bonds": "Ta at 2.00, Ta at 2.11, Ta at 2.16 Å"}, {"atom": "O39", "spin": 0.11, "from_the_added_atom_angstrom": 5.8, "bonds": "Ta at 1.84, Ta at 2.04 Å"}], "other_minima": [{"uncorrected_energy_over_this_in_hse06_ev": 0.65, "unpaired_electrons": 1, "carriers": "on or beside the defect"}], "unpaired_electrons_tried_in_either_method": [1], "starts": {"HSE06": 3, "r²SCAN": 8}, "largest_force_ev_per_angstrom": 0.013, "relaxed_positions_of_atoms_that_moved_over_0.15_angstrom": {"O55": [3.19, 3.0, 3.5], "Ta82": [2.87, 3.91, 5.25]}}, {"charge": "−1", "unpaired_electrons": 0, "lowest_of_the_charges_tried_at_fermi_levels": "above 0.87 eV and below 4.04 eV", "formation_energy_in_r2scan_ev": 1.49, "correction_included_in_hse06_ev": 0.16, "bonds_of_the_added_Ti": "O at 1.75, O at 1.88, O at 1.91, O at 1.94, O at 1.96 Å", "unpaired_electrons_tried_in_either_method": [0], "starts": {"HSE06": 1, "r²SCAN": 7}, "largest_force_ev_per_angstrom": 0.038}, {"charge": "−2", "unpaired_electrons": 1, "carriers": "on or beside the defect", "lowest_of_the_charges_tried_at_fermi_levels": "above 4.04 eV", "formation_energy_in_r2scan_ev": 4.96, "correction_included_in_hse06_ev": 0.44, "bonds_of_the_added_Ti": "O at 1.83, O at 1.96, O at 2.02, O at 2.04, O at 2.06 Å", "atoms_with_most_spin": [{"atom": "Ti105", "spin": 0.86}], "unpaired_electrons_tried_in_either_method": [1], "starts": {"HSE06": 2, "r²SCAN": 9}, "largest_force_ev_per_angstrom": 0.014, "relaxed_positions_of_atoms_that_moved_over_0.15_angstrom": {"Ta97": [3.43, 3.03, 8.96]}}, {"charge": "−3", "unpaired_electrons": 0, "carriers": "on or beside the defect", "formation_energy_in_r2scan_ev": 9.02, "correction_included_in_hse06_ev": 0.72, "bonds_of_the_added_Ti": "O at 1.87, O at 1.95, O at 2.01, O at 2.04, O at 2.07, O at 2.44 Å", "other_minima": [{"uncorrected_energy_over_this_in_hse06_ev": -0.45, "unpaired_electrons": 2, "carriers": "some trapped elsewhere in the film"}, {"uncorrected_energy_over_this_in_hse06_ev": 0.17, "unpaired_electrons": 2, "carriers": "some trapped elsewhere in the film"}], "unpaired_electrons_tried_in_either_method": [0, 2], "starts": {"HSE06": 4, "r²SCAN": 13}, "largest_force_ev_per_angstrom": 0.015, "relaxed_positions_of_atoms_that_moved_over_0.15_angstrom": {"O5": [-0.91, 7.33, 5.6], "O7": [4.58, 2.55, 10.46], "O8": [5.12, 7.3, 9.06], "O14": [2.43, 6.35, 7.77], "O29": [2.42, 4.42, 9.71], "O35": [7.76, 8.3, 6.01], "O41": [7.78, 4.29, 8.86], "O45": [9.54, 5.94, 7.57], "O46": [0.9, 5.3, 5.96], "O52": [7.45, 6.38, 10.44], "O56": [2.77, 3.31, 7.1], "O60": [5.24, 5.37, 10.87], "O66": [4.93, 4.29, 8.53], "O71": [0.58, 5.99, 9.82], "O74": [9.16, 10.04, 8.07], "O75": [5.48, 1.49, 7.56], "Ta81": [0.58, 6.06, 7.81], "Ta91": [9.45, 9.64, 6.05], "Ta97": [3.44, 3.07, 8.96], "Ta98": [7.43, 11.4, 8.3], "Ta99": [6.35, 5.61, 9.03], "Ti105": [3.68, 5.85, 9.06]}}]}